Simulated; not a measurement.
{"formula": "Li5ReN4", "space_group": "Pmmn", "property": "electric field gradients and quadrupole couplings", "method": {"name": "r²SCAN", "program": "dft", "known_error": "In our tests on 74 crystals, 83 quadrupole couplings of various elements lay typically 10% from the measured ones, and within 25% four times in five, though small ones can be far off."}, "notes": ["The gradients are for atoms at rest. Vzz is the tensor's principal value of largest size. A coupling is the size of eQVzz/h, for the isotope's tabulated quadrupole moment Q (Stone, IAEA, INDC(NDS)-0833, 2021). A site's number counts its element's sites in the structure's order. The gradients are calculated with harder PAW data than usual, which can change the gradients at elements other than Re by about a tenth.", "Spin–orbit coupling is left out, which can move the gradients at and beside Re. In our tests it moved some heavy elements' by next to nothing, and Bi's in Bi₂Se₃ by over half.", "The remaining notes are on the crystal's structure and ground state.", "The gap in r²SCAN is typically 20 to 30% too narrow, by our tests."], "caution": "Some of these results are doubtful; see the notes after them.", "structure": {"origin_choice": 2, "cell": {"a": 6.602, "b": 6.683, "c": 4.866}, "sites": [["Li", "2a", 0.25, 0.25, 0.1983], ["Li", "8g", 0.0127, 0.5514, 0.2553], ["Re", "2b", 0.25, 0.75, 0.7775], ["N", "4e", 0.25, 0.5219, 0.9815], ["N", "4f", 0.5204, 0.25, 0.427]], "relaxed_in": "r²SCAN", "starting_structure": "a calculated one from the Materials Project"}, "values": {"sites": {"Li1": {"Vzz_1e21_V_per_m2": 0.023, "asymmetry": 0.95, "isotope": "7Li", "quadrupole_coupling_size_MHz": 0.022, "highest_NQR_line_MHz": 0.013}, "Li2": {"Vzz_1e21_V_per_m2": 0.13, "asymmetry": 0.74, "isotope": "7Li", "quadrupole_coupling_size_MHz": 0.126, "highest_NQR_line_MHz": 0.069}, "Re": {"Vzz_1e21_V_per_m2": 11.1, "asymmetry": 0.35, "Vzz_axis": "along c", "isotope": "187Re", "quadrupole_coupling_size_MHz": 521, "highest_NQR_line_MHz": 153}, "N1": {"Vzz_1e21_V_per_m2": 1.06, "asymmetry": 0.79, "isotope": "14N", "quadrupole_coupling_size_MHz": 0.524, "highest_NQR_line_MHz": 0.496}, "N2": {"Vzz_1e21_V_per_m2": -0.84, "asymmetry": 0.04, "isotope": "14N", "quadrupole_coupling_size_MHz": 0.415, "highest_NQR_line_MHz": 0.316}}}, "ground_state": {"method": "r²SCAN", "program": "dft", "energy_above_hull_meV_per_atom": 0, "magnetic_order": "none"}, "notes_on_the_results": {"notes": ["By Löwdin's projections, Re's d orbitals hold 5.13 electrons, and dxy + dx²−y² − (dxz + dyz)/2 − dz² is −0.01, with z along the axis of Vzz. These counts move charge from anions to cations, so they compare only between sites with like neighbours, and to about 0.03 electron. A positive imbalance makes Vzz more positive, but uneven p orbitals, which aren't counted, often outweigh it.", "Where the asymmetry is near 1, Vzz's sign and axis say little."]}, "run_times": {"this_property": ["r²SCAN single point with electric field gradients (20 atoms, 200 k-points, 800 eV cutoff): 18 s on 4 vCPUs (AMD EPYC).", "r²SCAN single point (20 atoms, 200 k-points): 19 s on 4 vCPUs (AMD EPYC).", "Together these used 2.5 vCPU-minutes."]}}